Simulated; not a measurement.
{"title": "A matched pair for the selective deposition of Mo: MoOF₄, with no inhibitor, on TaN(100) and on SiO₂", "precursor": "MoOF₄ [tetrafluorooxomolybdenum]", "co-reactant": "H₂ [hydrogen]", "series": ["Selective deposition: MoOF₄ [tetrafluorooxomolybdenum], with no inhibitor, on two surfaces. The first is each member in turn, and the second is amorphous SiO₂ with 4.1 OH per nm²", "Selective deposition: each precursor, with no inhibitor, on two surfaces. The first is bare cubic TaN(100), distorted, and the second is amorphous SiO₂ with 4.1 OH per nm²"], "method": "Plane-wave PAW DFT, on periodic slabs. Learned potentials quenched any glass and proposed the poses and paths, and r²SCAN+rVV10 refined the lowest, so it gives the structures, bond lengths and charges. The other functionals' energies are single points on those structures, with hybrids only where the slab has a gap. A lower pose or path may exist, and only a few sorts of first reaction were searched.", "known_errors": "Such calculations failed our test of whether they predict a measured selectivity. A kinetic rule, which we fixed beforehand, turned their energies into a call of growth on one surface, on the other, or with no selectivity. It was right for 22 of 50 published cases (44%), where always saying “no selectivity” is right for 25. Of the 25 selective cases it got 6 and had 3 backwards, and it called 9 of the other 25 selective. Where all the functionals agreed it was right for 19 of 38. On 24 further cases it got 11, as does that same guess. This tests the slabs, the energies and that rule together, and says nothing of any one energy's accuracy. The simpler comparisons of rates that are given here weren't tested themselves, and neither they nor the methods' agreement should be read as a forecast of whether or where a film grows. Each surface is one small, ideal patch, which is taken to stay as it is. A rate is that of the most reactive site that was found, however scarce, so a face with few such sites can seem as reactive as one with many. Steps, grain boundaries, dirt, later reactions, the precursor's decomposition in the gas and the growth of nuclei are left out, so a ratio of first steps' rates isn't a film's selectivity. This method's transition states missed our check against measurements: r²SCAN+rVV10 put 18 of 19, mostly of small molecules on silicon and metals, lower against the gas than experiments do, and was off by 0.38 eV on average (76% of their mean size, or 3.7 decades in a rate at 250 °C), and rev-vdW-DF2 by 0.30 eV (59%). A second check judged r²SCAN+rVV10's mean errors by pass marks that we fixed beforehand. Its measurements are mostly of small molecules, and its desorptions mostly of weakly bound ones, near 200 K. The 55 free-energy barriers to desorption from metals were 22% off, mostly too high, which passes, but is no better than guessing one value for all (rev-vdW-DF2 was 30% off, mostly too low, and misses). Without Au and Ag r²SCAN+rVV10's error is 32%, which would miss. The 31 on bare oxides and graphite were 18% off, which passes (rev-vdW-DF2 was 29% off, and misses). The 20 prefactors of desorption were 1.5 decades off, mostly too high, which only just passes, but is no better than guessing one value for all. The 16 free-energy barriers to a first reaction on metals were 26% off, mostly too low, which misses (rev-vdW-DF2 was 26% off, mostly too low, and misses). The 14 free-energy barriers to a layer's decomposition on metals were 51% off, mostly too high, which misses, and is no better than guessing one value for all (rev-vdW-DF2 was 50% off, and misses). The worst was four times too high, in a perfect layer that left its fragments no free site, and 3 more layers gave no value. The 10 chances that a precursor reacts at a collision were 4.2 decades off, too high in 8, which misses, and is no better than guessing one value for all (rev-vdW-DF2 was 4.0 decades off, too high in 8, and misses). About half of those references are our estimates from the dose that saturates a face, whereas the calculation is for its best site. The 12 chances that H₂ or CH₄ reacts at a collision with a metal were 1.6 decades off, too high in 12, which passes (rev-vdW-DF2 was 1.0 decades off, too high in 10, and passes). The 43 full layers' densities were 27% off, which misses. On metals the outcome was right for 42 of 43 molecules that react on heating, and 18 of 27 that leave whole, which misses. Another 5 of its slowest cases hadn't ended. No rate was checked for a precursor of Mo, Ru or Hf, on a native oxide, or for any precursor on a layer. The TaN(100) slab isn't in its lowest form. The values here count from the slab as it was prepared, unless they say otherwise. We didn't test whether a state has taken a lower form. Our TaN(100) has only three planes, which may be too few. The SiO₂ slab isn't in its lowest form. The values here count from the slab as it was prepared, unless they say otherwise.", "definitions": "Energies are electronic ones, in eV, with no zero-point term. A binding energy, a top and a reaction energy count from the surface and the molecule apart, and are negative where they lie lower. A reaction's top is its highest saddle, or what stands in for one, and its products may lie higher still. Its barrier is that top above the whole molecule's bound state, as it's given. No barrier was searched between that state and the gas or a path's start, so the desorption barrier is taken as the binding's size. A reaction's values are those of the site where its path was followed, and its product may lie lower at another. A table of the fastest reaction's rates takes each method's own fastest at each temperature. A star marks what is bound to the surface, and ·H a molecule or ligand that has taken up a hydrogen.", "rates": {"about": "Rates are by transition-state theory, from each named method's energies on r²SCAN+rVV10's structures, with a value for each temperature. The spread is the range of the methods' logarithms. rev-vdW-DF2 and optB88-vdW are close kin, so their agreement shows little. Gases are ideal, with their translation, rigid rotation, symmetry number and spin. Calculated vibrations are r²SCAN+rVV10's harmonic ones, of the whole molecule and of the surface's light atoms that it engages. A small imaginary one counts as real, and any under 50 cm⁻¹ is raised to that. Estimated vibrations come from a rule of ours, which turns a gas's rigid motions into soft vibrations and is fitted to calculated ones, so their prefactors are only typical ones. On 919 calculated states, most of them outside that fit, it misses the free energy's thermal part by 12% on average (about 13-fold in a rate at 280 °C), and by far more with bulky ligands, so it's shifted to match a like calculated state where there is one. Where H₂ meets a precursor's fragment, the estimate for a top or an added product is instead the median of the like calculated ones, which misses those by 7% on average. Every site is taken to cover 0.2 nm², to match the calculated one, to ignore its neighbours and to trap each molecule that strikes it while it's empty. Desorption follows from that by detailed balance. “At once” marks a constant over kT/h, about 10¹³ s⁻¹, where this theory fails and no spread is given. A reaction's rate is how fast an unreacted site is converted for good, if that were its only reaction. A product can fall back until its by-product leaves, or until a further step uses it up, which is assumed to take a second. Only the time that a site spends unreacted is counted, so a rate can exceed that step's. An H atom that splits off an arriving molecule on a metal is assumed not to return. The rate includes the wait for a molecule, so it can't exceed the collisions, and methods that all reach that limit may still differ on the barrier. Tunnelling, other conformers and a weakly bound molecule's free gliding are left out, so the spread isn't the whole error. These are single steps on an ideal face, and not rates of growth.", "celsius": [250, 400, 550], "pressures_Pa": {"co-reactant": 100}}, "surfaces": {"TaN(100)": {"is": "bare cubic TaN(100), distorted", "note": "Real cubic TaN has vacancies. This perfect, thin slab distorts, which lifts one top N in four and lowers the energy by about 0.17 eV for each top Ta. That pattern is this cell's, not a measured one, and an adsorbate can change it.", "work_function_eV": {"r²SCAN+rVV10": 3.34}}, "SiO₂": {"is": "amorphous SiO₂ with 4.1 OH per nm²", "note": "This is one patch of 1.5 nm² of one glass, whose sites differ from each other and from other patches'. It has strained small rings, and hollows about 5 Å deep.", "slab's_band_edges_from_the_vacuum_eV": {"r²SCAN+rVV10": {"highest_filled": -8.15, "lowest_empty": -1.93}, "HSE06-D3(BJ)": {"highest_filled": -9.09, "lowest_empty": -1.75}}}}, "precursor_on_the_clean_surfaces": {"TaN(100)": {"cell": "1.54 nm², 96 atoms before the gas, 3×3 k-points and 570 eV", "doubts": ["Some of these results are doubtful; see the notes after them."], "whole_molecule": {"held_by": "1 bond between its O and the face's Ta, 3 bonds between its F and the face's Ta and 1 bond between its Mo and the face's N", "shortest_distances_Å": {"its O to the face's Ta": 1.9, "its F to the face's Ta": 2.04, "its Mo to the face's N": 2.14}, "its_most_stretched_bond": "Mo–F, by 20%", "bader_charge_of_the_bound_molecule_e": -1.96, "binding_energy_eV": {"r²SCAN+rVV10": -6.56, "rev-vdW-DF2": -5.6, "optB88-vdW": -5.8, "spread": "0.96 eV (15%)"}, "vibrations": "calculated", "desorption": {"log10_prefactor_per_second_at_400_C": 18.7, "log10_rate_constant_per_second": {"r²SCAN+rVV10": [-43.3, -29.5, -20.7], "rev-vdW-DF2": [-34.0, -22.3, -14.8], "optB88-vdW": [-36.0, -23.8, -16.1], "spread": [9.3, 7.2, 5.9]}}}, "fastest_reaction_by_r²SCAN+rVV10_at_400_C": {"equation": "MoOF₄ → MoF₄* + O*", "doubts": ["Some of these results are doubtful; see the notes after them."], "sort": "scission of its Mo–O bond", "lengths_at_its_top_Å": {"Mo–O, parting": 3.15}, "bader_charge_of_the_gas's_atoms_at_its_end_e": -2.77, "reaction_energy_eV": {"r²SCAN+rVV10": -7.44, "rev-vdW-DF2": -5.9, "optB88-vdW": -6.46, "spread": "1.54 eV (21%)"}, "vibrations": "calculated", "log10_prefactor_per_second_at_400_C": 13.5, "notes_on_the_results": {"doubts": ["Another proposed path, which might be lower, came to nothing in DFT."]}}, "other_reactions": [{"equation": "MoOF₄ → MoOF₃* + F*", "r²SCAN+rVV10": {"reaction_energy_eV": -7.13}, "notes_on_the_results": {"doubts": ["No path was found."]}}], "notes_on_the_results": {"doubts": ["The single point of the bound molecule has a force of 0.12 eV/Å, where the run that made its structure had 0.02. That run had no spin, and the single point has moments."]}}, "SiO₂": {"cell": "1.45 nm², 101 atoms before the gas, 1×1 k-points and 570 eV", "whole_molecule": {"held_by": "1 bond between its Mo and the face's O and 1 hydrogen bond between its F and the face's H", "shortest_distances_Å": {"its Mo to the face's O": 2.35, "its F to the face's H": 1.87}, "its_most_stretched_bond": "Mo–F, by 3%", "bader_charge_of_the_bound_molecule_e": -0.07, "binding_energy_eV": {"r²SCAN+rVV10": -1.06, "rev-vdW-DF2": -0.86, "optB88-vdW": -0.98, "HSE06-D3(BJ)": -0.99, "ωB97M-V": -1.02, "spread": "0.20 eV (19%)"}, "vibrations": "calculated", "desorption": {"log10_prefactor_per_second_at_400_C": 17.1, "log10_rate_constant_per_second": {"r²SCAN+rVV10": [8.1, 10.2, 11.4], "rev-vdW-DF2": [10.1, 11.7, 12.7], "optB88-vdW": [8.9, 10.7, 11.9], "HSE06-D3(BJ)": [8.8, 10.7, 11.8], "ωB97M-V": [8.5, 10.4, 11.6], "spread": [2.0, 1.5, 1.3]}}}, "fastest_reaction_by_r²SCAN+rVV10_at_400_C": {"equation": "O–H* + MoOF₄ → O–MoOF₃* + HF", "sort": "exchange of its F with the face's O–H", "lengths_at_its_top_Å": {"O–H, parting": 1.03, "H–F, forming": 1.41, "Mo–O, forming": 2.06}, "reaction_energy_with_the_by_product_in_the_gas_eV": {"r²SCAN+rVV10": -0.51, "rev-vdW-DF2": -0.34, "optB88-vdW": -0.46, "HSE06-D3(BJ)": -0.55, "ωB97M-V": -0.55, "spread": "0.21 eV (41%)"}, "desorption_barrier_of_the_by_product_eV": {"r²SCAN+rVV10": 0.29, "rev-vdW-DF2": 0.25, "optB88-vdW": 0.25, "HSE06-D3(BJ)": 0.2, "ωB97M-V": 0.18, "spread": "0.11 eV (38%)"}, "vibrations": "calculated", "log10_prefactor_per_second_at_400_C": 12.5}, "other_reactions": [{"equation": "O–H* + MoOF₄ → O–MoF₄(OH)*", "r²SCAN+rVV10": {"reaction_energy_eV": -0.4}, "notes_on_the_results": {"doubts": ["At 400 °C its product mostly falls back."]}}, {"equation": "MoOF₄ → MoOF₃* + F*, opening one of the face's Si–O bonds", "r²SCAN+rVV10": {"reaction_energy_eV": -1.48}, "notes_on_the_results": {"doubts": ["At 400 °C its product mostly falls back."]}}]}}, "co_reactant_on_the_clean_surface": {"TaN(100)": {"cell": "1.54 nm², 96 atoms before the gas, 3×3 k-points and 510 eV", "doubts": ["Some of these results are doubtful; see the notes after them."], "whole_molecule": {"held_by": "no bond or hydrogen bond, going by distances", "shortest_distances_Å": {"its H to the face's Ta": 2.24}, "bader_charge_of_the_bound_molecule_e": 0.0, "binding_energy_eV": {"r²SCAN+rVV10": -0.19, "rev-vdW-DF2": -0.08, "optB88-vdW": -0.08, "spread": "0.11 eV (58%)"}, "vibrations": "calculated", "desorption": {"log10_rate_constant_per_second": {"r²SCAN+rVV10": ["at once", "at once", "at once"], "rev-vdW-DF2": ["at once", "at once", "at once"], "optB88-vdW": ["at once", "at once", "at once"]}}}, "fastest_reaction_by_r²SCAN+rVV10_at_400_C": {"equation": "H₂ → H* + H*, on the face's metal atoms", "doubts": ["Some of these results are doubtful; see the notes after them."], "sort": "scission of its H–H bond on the face's metal atoms", "lengths_at_its_top_Å": {"H–H, parting": 1.07}, "bader_charge_of_the_gas's_atoms_at_its_end_e": -0.92, "barrier_eV": {"r²SCAN+rVV10": 0.33, "rev-vdW-DF2": 0.38, "optB88-vdW": 0.4, "spread": "0.07 eV (21%)"}, "top_eV": {"r²SCAN+rVV10": 0.13, "rev-vdW-DF2": 0.3, "optB88-vdW": 0.32, "spread": "0.19 eV (146%)"}, "reaction_energy_eV": {"r²SCAN+rVV10": -1.17, "rev-vdW-DF2": -0.83, "optB88-vdW": -0.94, "spread": "0.34 eV (29%)"}, "vibrations": "calculated", "log10_prefactor_per_second_at_400_C": 12.2, "notes_on_the_results": {"doubts": ["By r²SCAN+rVV10 at 400 °C its H could return within a second, so its rate holds only if that H is carried off."]}}, "log10_rate_of_the_fastest_reaction_per_site_per_second": {"r²SCAN+rVV10": [2.7, 2.9, 3.1], "rev-vdW-DF2": [1.7, 2.1], "optB88-vdW": [0.9, 1.6, 2.0]}, "other_reactions": [{"equation": "H₂ → H* + H*, with one H going to the face's N", "r²SCAN+rVV10": {"top_eV": 0.4, "reaction_energy_eV": -0.54}, "notes_on_the_results": {"doubts": ["At 400 °C its product mostly falls back."]}}], "notes_on_the_results": {"doubts": ["The single point of the bound molecule has a force of 0.13 eV/Å, where the run that made its structure had 0.02. That run had no spin, and the single point has moments."]}}}, "co_reactant_on_what_the_precursor_leaves_at_250_C": {"SiO₂": {"cell": "1.45 nm², 105 atoms before the gas, 1×1 k-points and 570 eV", "whole_molecule": {"held_by": "no bond or hydrogen bond, going by distances", "shortest_distances_Å": {"its H to the face's Si": 3.41}, "bader_charge_of_the_bound_molecule_e": 0.0, "binding_energy_eV": {"r²SCAN+rVV10": -0.09, "rev-vdW-DF2": -0.11, "optB88-vdW": -0.15, "HSE06-D3(BJ)": -0.12, "ωB97M-V": -0.11, "spread": "0.06 eV"}, "vibrations": "calculated", "desorption": {"log10_prefactor_per_second_at_400_C": 12.0, "log10_rate_constant_per_second": {"r²SCAN+rVV10": [12.2, 12.2, 12.1], "rev-vdW-DF2": [12.1, 12.1, 12.0], "optB88-vdW": [11.6, 11.7, 11.8], "HSE06-D3(BJ)": [11.9, 12.0, 12.0], "ωB97M-V": [12.0, 12.1, 12.0], "spread": [0.6, 0.3]}}}, "fastest_reaction_by_r²SCAN+rVV10_at_400_C": {"equation": "MoOF₃* + H₂ → MoHOF₂* + HF", "sort": "transfer of its hydrogen to the fragment's F", "lengths_at_its_top_Å": {"H–H, parting": 0.94, "H–F, forming": 1.21, "Mo–H, forming": 1.88}, "barrier_eV": {"r²SCAN+rVV10": 1.71, "rev-vdW-DF2": 1.74, "optB88-vdW": 1.83, "HSE06-D3(BJ)": 1.79, "ωB97M-V": 1.84, "spread": "0.13 eV (8%)"}, "top_eV": {"r²SCAN+rVV10": 1.61, "rev-vdW-DF2": 1.63, "optB88-vdW": 1.68, "HSE06-D3(BJ)": 1.67, "ωB97M-V": 1.73, "spread": "0.12 eV (7%)"}, "reaction_energy_with_the_by_product_in_the_gas_eV": {"r²SCAN+rVV10": 1.4, "rev-vdW-DF2": 1.32, "optB88-vdW": 1.38, "HSE06-D3(BJ)": 1.09, "ωB97M-V": 1.11, "spread": "0.31 eV (22%)"}, "desorption_barrier_of_the_by_product_eV": {"r²SCAN+rVV10": 0.21, "rev-vdW-DF2": 0.08, "optB88-vdW": 0.09, "HSE06-D3(BJ)": 0.02, "ωB97M-V": 0.12, "spread": "0.19 eV (90%)"}, "vibrations": "calculated", "log10_prefactor_per_second_at_400_C": 9.5}, "log10_rate_of_the_fastest_reaction_per_site_per_second": {"r²SCAN+rVV10": [-12.6, -9.1, -6.8], "rev-vdW-DF2": [-12.8, -9.2, -6.9], "optB88-vdW": [-13.3, -9.6, -7.2], "HSE06-D3(BJ)": [-13.2, -9.5, -7.2], "ωB97M-V": [-13.8, -9.9, -7.5], "spread": [1.2, 0.8, 0.7]}, "other_reactions": [{"equation": "MoOF₃* + H₂ → MoHF₃(OH)*", "r²SCAN+rVV10": {"top_eV": 2.19, "reaction_energy_eV": 1.19}, "notes_on_the_results": {"doubts": ["At 400 °C its product mostly falls back."]}}]}}, "comparison": {"about": "These are calculated steps on ideal slabs, and no forecast of whether or where a film grows, even where the methods agree. A rule that we built on such steps called 22 of 50 published cases of selective deposition rightly (44%), where always saying “no selectivity” gets 25. What follows comes from the same states as the rates above. The precursor's uptake is how often an empty site gains it for at least a second. Where the bound molecule stays that long, every collision is assumed to count, less any that a calculated saddle before that state turns back. Otherwise it's the collisions times the chance of its likeliest reaction that leaves its central atom there. It has a range where a product can fall back or carry that atom off, or where the whole molecule, if it ignored its neighbours, would fill most sites but leaves within a second, as the further step that uses that state up takes a second or no time. Where r²SCAN+rVV10 has a by-product leave within that second, its calculated exit is the further step, and gives no range.", "log10_of_the_precursor's_uptake_on_TaN(100)_over_that_on_SiO₂": {"r²SCAN+rVV10": [0.0], "rev-vdW-DF2": [0.7, 1.5, 2.1], "optB88-vdW": [0.1, 0.8, 1.5]}, "at_400_C": "By r²SCAN+rVV10, on TaN(100) the precursor binds by 6.6 eV and stays, and is assumed to be taken up at every collision, which is an upper limit, as any barrier on its way in is left out. On SiO₂ the precursor is taken up by reacting (O–H* + MoOF₄ → O–MoOF₃* + HF), at about 10^4 s⁻¹. Its calculated uptake is within tenfold on the two by r²SCAN+rVV10 and optB88-vdW, but at least tenfold faster on TaN(100) by rev-vdW-DF2. It's over 1 s⁻¹ on both by all 3 methods."}, "run_times": {"about": "Measured hours of all the calculations that this pair draws on, most of which other records share. A card is a GPU.", "programs": ["dft", "dft", "PET-MAD-S 1.6.0", "simple-dftd3 1.7"], "r²SCAN+rVV10": {"core_hours": 2281.06}, "rev-vdW-DF2": {"core_hours": 143.93}, "optB88-vdW": {"core_hours": 149.03}, "HSE06-D3(BJ)": {"core_hours": 3.21, "card_hours": 0.07}, "ωB97M-V": {"core_hours": 12.84, "card_hours": 0.14}, "searches, and other runs": {"core_hours": 387.91, "card_hours": 0.14}}}